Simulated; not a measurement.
{"formula": "MnCoZn2", "space_group": "I4/mmm", "property": "plasma frequency and Fermi velocity", "method": {"name": "r²SCAN", "program": "The DFT code and BoltzTraP2 26.3.1", "known_error": "In our tests on 28 metals, its plasma frequencies missed the measured ones by 13% in the median and were mostly too high, most of all in the magnets Fe and FeSn, at 1.7 and 2.6 times the measured."}, "notes": ["BoltzTraP2 interpolated the bands from 105 irreducible k-points. The sums over the Fermi surface are at 300 K, without spin–orbit coupling. The plasma frequency is Drude's, unscreened. All electrons are taken to have one mean free path λ, which isn't calculated. Correlations that make electrons heavier are left out.", "These are the figures of the magnetic order that is given, and can change much with that order.", "The remaining notes are on the crystal's structure and ground state.", "r²SCAN puts the magnetic metals Cr, Fe and Co too low in energy beside many of their compounds, so one that has been made can seem unstable, most of all where that element is among its competing phases.", "r²SCAN can give a metal moments that are too large, or that the real one lacks, and can choose the wrong order."], "structure": {"cell": {"a": 4.198, "c": 11.633}, "sites": [["Mn", "4e", 0, 0, 0.1346], ["Co", "4d", 0, 0.5, 0.25], ["Zn", "4c", 0, 0.5, 0], ["Zn", "4e", 0, 0, 0.364]], "relaxed_in": "r²SCAN", "starting_structure": "a calculated one from the Alexandria database"}, "values": {"plasma_frequency_eV": 4.1, "rms_fermi_velocity_1e5_m_per_s": 5.05, "resistivity_times_mean_free_path_1e-16_ohm_m2": 15.5, "lowest_plasma_frequency_eV": 1.5, "highest_plasma_frequency_eV": 4.9, "resistivity_times_mean_free_path_along_best_axis_1e-16_ohm_m2": 11.0, "resistivity_times_mean_free_path_along_worst_axis_1e-16_ohm_m2": 91.0}, "ground_state": {"method": "r²SCAN", "program": "dft", "energy_above_hull_meV_per_atom": 10, "magnetic_order": "antiferromagnetic"}, "notes_on_the_results": {"notes": ["The plasma frequency is 4.90 eV in the ab plane and 1.50 along c, with a root mean square of 4.10. On their own k-mesh, these sums have 0.32 states per eV and atom at the Fermi level.", "The resistivity times λ is 11.0 × 10⁻¹⁶ Ω m² in the ab plane and 91.0 along c, with a harmonic mean of 15.5.", "The remaining notes are on the crystal's structure and ground state.", "The crystal lies 10 meV per atom above another structure of this formula, one from Alexandria in space group I4/mmm too but with its atoms arranged differently."]}, "run_times": {"this_property": ["r²SCAN single point with band energies, 3 runs (16 atoms, 432 k-points, spin-polarised): from 18 s (bands at 50 k-points) to 55 s (bands at 320 k-points) on 16 vCPUs (AMD EPYC), summing to 1.7 min.", "BoltzTraP2, band interpolation and Boltzmann transport, 2 runs (16 atoms, 16 bands): 6 s (50 irreducible k-points) and 9 s (105 irreducible k-points) on 4 vCPUs (AMD EPYC).", "Together these used 29 vCPU-minutes."]}}